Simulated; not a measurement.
{"formula": "Na2BiSbO4", "space_group": "C2", "property": "effective masses", "method": {"name": "r²SCAN without spin–orbit coupling or phonons, as the bare bands' conductivity masses, averaged over each edge's carriers at 300 K", "program": "The DFT code and BoltzTraP2 26.3.1", "known_error": "In our tests against HSE06 with spin–orbit coupling, r²SCAN's mean masses were 8% off for the electrons of 12 semiconductors and 13% off for the holes of nine, which were mostly too light."}, "notes": ["A carrier's mass is the harmonic mean over directions.", "The distance to the next band is the least at one k-point, among the states within 0.1 eV of the edge.", "Spin–orbit coupling on its heavy atoms can change the masses markedly.", "Coordinates of k are in the reciprocal axes of the conventional cell.", "The remaining notes are on the crystal's structure and ground state.", "The gap in r²SCAN is typically 20 to 30% too narrow, by our tests."], "values": {"electron_mass_mₑ": 0.41, "electron_masses_by_direction_mₑ": {"at 8° from the normal to the bc plane": 0.27, "along b": 0.45, "at 8° from c": 0.76}, "electron_density_of_states_mass_mₑ": 0.44, "effective_density_of_conduction_states_at_300_K_per_cm3": 7.4e+18, "conduction_bottom_at": "zone-boundary point k = (0, 1, 0)", "distance_to_the_next_conduction_band_eV": 1.64, "hole_mass_mₑ": 1.1, "hole_masses_by_direction_mₑ": {"at 4° from c": 0.56, "at 4° from the normal to the bc plane": 2.4, "along b": 2.5}, "hole_density_of_states_mass_mₑ": 1.6, "effective_density_of_valence_states_at_300_K_per_cm3": 4.9e+19, "valence_top_at": "zone-boundary point k = (0, 1, 0)", "distance_to_the_next_valence_band_eV": 0.93}, "structure": {"cell": {"a": 7.497, "b": 7.384, "c": 5.721, "beta": 128.71}, "sites": [["Na", "2a", 0, 0, 0], ["Na", "2b", 0, 0.2464, 0.5], ["Bi", "2a", 0, 0.5149, 0], ["Sb", "2b", 0, 0.7466, 0.5], ["O", "4c", 0.2053, 0.5766, 0.5078], ["O", "4c", 0.2039, 0.7056, 0.989]], "relaxed_in": "r²SCAN", "starting_structure": "a calculated one from the Open Quantum Materials Database"}, "ground_state": {"method": "r²SCAN", "program": "dft", "energy_above_hull_meV_per_atom": 57, "magnetic_order": "none"}, "run_times": {"this_property": ["r²SCAN single point with band energies (8 atoms, 75 k-points, bands at 129 k-points): 25 s on 4 vCPUs (Intel Xeon).", "r²SCAN single point with band energies, 4 runs (8 atoms, 75 k-points): from 5 s (bands at 286 k-points) to 12 s (bands at 256 k-points) on 16 vCPUs, summing to 38 s.", "BoltzTraP2, band interpolation and Boltzmann transport (8 atoms, 2 bands, 647 irreducible k-points): 8 s on 4 vCPUs (AMD EPYC).", "Together these used 12 vCPU-minutes."]}}